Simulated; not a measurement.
{"formula": "BaIr2O6", "space_group": "P-31m", "property": "a calculation that gave no result", "of": {"calculation": "the phonons' Boltzmann equation", "settings": {"functional": "r2SCAN", "temperature": 300, "grain": 100}}, "method": {"name": "the phonons' Boltzmann equation, for the crystal as relaxed in r²SCAN", "program": "dft"}, "notes": ["Those differ slightly, which adds to the error of any difference between the runs, and can by itself fail a check.", "The remaining notes are on the crystal's structure and ground state.", "Without a U, r²SCAN can turn an insulating oxide or halide with moments into a metal.", "r²SCAN can give a metal moments that are too large, or that the real one lacks, and can choose the wrong order."], "caution": "The crystal's structure or ground state is in some doubt; see the notes after the results.", "structure": {"cell": {"a": 5.315, "c": 5.555}, "sites": [["Ba", "1a", 0, 0, 0], ["Ir", "2d", "1/3", "2/3", 0.5], ["O", "6k", 0.3949, 0, 0.3065]], "relaxed_in": "r²SCAN", "starting_structure": "a calculated one from the Open Quantum Materials Database"}, "ground_state": {"method": "r²SCAN", "program": "dft", "energy_above_hull_meV_per_atom": 21, "magnetic_order": "antiferromagnetic"}, "notes_on_the_results": {"notes": ["The conductivity isn't settled, since in 2 of the first 2 pairs of displaced supercells the electrons settled with other magnetic moments than the crystal's at rest. The supercells have other k-points and another smearing than the ground state, which can change a metal's moments too.", "The remaining notes are on the crystal's structure and ground state.", "Spin–orbit coupling takes the ground state's density of states at the Fermi level from 0.10 to 0.03 per eV per atom.", "The moments vanish in a run with spin–orbit coupling, so the magnetic order that is given may exist only without it."]}, "run_times": {"this_calculation": ["Drawing of randomly displaced supercells: 2 s on 4 vCPUs (AMD EPYC).", "r²SCAN single point (90 atoms, 12 k-points, spin-polarised): 7.8 min on 16 vCPUs (AMD EPYC).", "r²SCAN single point, 3 runs (spin-polarised): from 46 s (54 atoms, 18 k-points) to 2.1 min (90 atoms, 12 k-points) on 16 vCPUs (AMD EPYC), summing to 3.7 min.", "Together these used 3.1 vCPU-hours."]}}